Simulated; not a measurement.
{"formula": "KVO2(SO4)·3H2O", "space_group": "P2_1", "property": "band gap under pressure", "method": {"name": "r²SCAN, from cells of slightly less and more volume with the shape and atoms relaxed, at 0 K", "program": "dft", "known_error": "In our tests of r²SCAN on nine mostly stiff crystals without moments, the gap's dE/d ln V was on average 1.0 eV from the measured one and its dE/dP 7 meV per GPa, though a soft crystal's error per GPa can be many times that."}, "notes": ["The remaining notes are on the crystal's structure and ground state.", "In a chromate or an alkali metal's vanadate, the gap in r²SCAN can be too wide, as four were by 15 to 23% in our tests."], "caution": "Some of these results are doubtful; see the notes after them.", "structure": {"cell": {"a": 6.199, "b": 9.666, "c": 6.536, "beta": 107.1}, "sites": [["K", "2a", 0.1963, 0, 0.1868], ["V", "2a", 0.1162, 0.3459, 0.3747], ["H", "2a", 0.0368, 0.1131, 0.6584], ["H", "2a", 0.1841, 0.6174, 0.2606], ["H", "2a", 0.2677, 0.5583, 0.6941], ["H", "2a", 0.3095, 0.4229, 0.8201], ["H", "2a", 0.3914, 0.6937, 0.0764], ["H", "2a", 0.4722, 0.2015, 0.6862], ["S", "2a", 0.4189, 0.8516, 0.7338], ["O", "2a", 0.0418, 0.2903, 0.1325], ["O", "2a", 0.0571, 0.5579, 0.2744], ["O", "2a", 0.1834, 0.2048, 0.5209], ["O", "2a", 0.1849, 0.8739, 0.5833], ["O", "2a", 0.2059, 0.4654, 0.6939], ["O", "2a", 0.3765, 0.716, 0.2162], ["O", "2a", 0.4328, 0.3993, 0.3982], ["O", "2a", 0.4535, 0.7044, 0.7852], ["O", "2a", 0.4555, 0.9378, 0.9228]], "relaxed_in": "r²SCAN", "starting_structure": "a calculated one from the Materials Project"}, "values": {"gap_slope_with_pressure_meV_per_GPa": -6.9, "gap_slope_with_log_volume_eV": 0.21, "least_direct_gap_slope_with_log_volume_eV": 0.35, "hydrostatic_bulk_modulus_GPa": 30.5}, "ground_state": {"method": "r²SCAN", "program": "dft", "energy_above_hull_meV_per_atom": 3, "band_gap_eV": 3.29, "magnetic_order": "none"}, "notes_on_the_results": {"notes": ["With 2% less and more volume (steps of 0.02 in ln V), and the shape and atoms relaxed, the pressure changes by +0.65 and −0.58 GPa, which is a bulk modulus of 30.5 GPa. Each 1% of volume changes a by 0.09%, b by 0.50% and c by 0.37%, and the angles too.", "The r²SCAN gap changes by −5 meV when squeezed and by +3 meV when stretched, so dE/d ln V is 0.21 eV and dE/dP is −6.9 meV per GPa.", "The least direct gap changes by −7 meV when squeezed and by +7 meV when stretched, so its dE/d ln V is 0.35 eV and its dE/dP is −11.6 meV per GPa.", "A slope of under 1 eV in the volume is within the method's error, so even its sign is unsure."]}, "run_times": {"this_property": ["r²SCAN relaxation in a fixed cell, 7 runs (36 atoms, 100 k-points): from 26 s (2 steps) to 73 s (8 steps) on 16 vCPUs (AMD EPYC), summing to 6.2 min.", "r²SCAN single point with band energies, 3 runs (36 atoms, 24 k-points): from 12 s to 15 s (both of those: bands at 37 k-points) on 16 vCPUs (AMD EPYC), summing to 42 s.", "Together these used 1.8 vCPU-hours."]}}